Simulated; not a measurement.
{"formula": "HoRh", "space_group": "Pm-3m", "property": "relaxed structure and ground state", "method": {"name": "B3LYP", "program": "our DFT code", "in_general": "The crystal is relaxed with density functional theory in our DFT code, a plane-wave PAW code, using B3LYP, a hybrid functional that was fitted to molecules, with a fifth of exact exchange, with spin. DFT starts from a learned potential's guess (PET-MAD or PET-OMat) where that lies near the starting structure, and from the starting structure too where the guess goes far. A few collinear magnetic orders are tried wherever a moment survives, and the relaxation keeps the starting symmetry unless such an order lowers it. All this is at 0 K, for perfectly ordered crystals, without zero-point energy, spin–orbit coupling, a Hubbard U or long-range dispersion forces. Here r²SCAN relaxes each crystal first and searches its magnetic orders. B3LYP then relaxes it again on a coarser k-mesh, and its energy is corrected to the usual mesh by the change that r²SCAN shows between the two. In HSE06, where we tested it, that leaves an error of about 2 meV per atom in an insulator, and up to 20 in a metal. Where both functionals give a crystal no moments and a gap of over 0.15 eV, and r²SCAN shows that the coarser mesh displaces its structure, that is corrected in the same way.", "caveats": ["Holding 4f in the core can leave false steps in formation energy against La and Lu, which keep it in the valence. We haven't measured them in B3LYP. A frozen 4f shell overstates the lanthanides' contraction. In our r²SCAN tests against measured cells, insulators' volumes were typically 2% too large with Pr or Nd and 1 to 2% too small with Dy to Tm, against 0.5% too large with Y, La or Lu.", "Our PAW files hold the 4f electrons of Ho in the core, as those of a trivalent ion, so its 4f moments and levels are left out unless a method treats that shell by name."]}, "notes": ["Ho is calculated as trivalent, with its 4f electrons held in the core, so their moment and levels are left out. Its PAW file is pslibrary's, regenerated by Quantum ESPRESSO 7.5's atomic code with an added f projector that was set by agreement with VASP.", "Holding 4f in the core can leave false steps in formation energy against La and Lu, which keep it in the valence. We haven't measured them in B3LYP. A frozen 4f shell overstates the lanthanides' contraction. In our r²SCAN tests against measured cells, insulators' volumes were typically 2% too large with Pr or Nd and 1 to 2% too small with Dy to Tm, against 0.5% too large with Y, La or Lu.", "B3LYP began from r²SCAN's result, and ran on a coarser k-mesh. Its energy is corrected to the usual mesh by the change that r²SCAN shows between the two, which in a metal leaves it uncertain by 5 to 20 meV per atom."], "structure": {"cell": {"a": 3.428}, "sites": [["Ho", "1a", 0, 0, 0], ["Rh", "1b", 0.5, 0.5, 0.5]], "relaxed_in": "B3LYP", "starting_structure": "a measured one from the Crystallography Open Database", "before_relaxation": {"space_group": "Pm-3m", "cell": {"a": 3.377}, "sites": [["Ho", "1a", 0, 0, 0], ["Rh", "1b", 0.5, 0.5, 0.5]]}}, "values": {"volume_Å3_per_atom": 20.14, "density_g_per_cm3": 11.04, "formation_energy_eV_per_atom": -1.2, "band_gap_eV": 0.0, "magnetic_order_without_4f_moments": "none"}, "measured": ["Measured at an unlisted temperature: a = 3.377 Å (Chamard-Bois et al., Solid State Communications 10, 685, 1972; COD 1523385). The relaxed volume is 4.6% larger."], "notes_on_the_results": {"notes": ["Relaxed HoRh: space group Pm-3m, 2 atoms in the primitive cell, 20.14 Å³ per atom, 11.04 g/cm³", "Neighbours: Ho has 8 Rh at 2.97 Å and 6 Ho at 3.43 Å. Rh has 8 Ho at 2.97 Å and 6 Rh at 3.43 Å.", "Formation energy: −1.200 eV per atom, from hcp Ho (space group P6_3/mmc, with weak antiferromagnetic 5d moments in B3LYP) and fcc Rh (space group Fm-3m).", "Magnetism: no moments. Ho's 4f moment is left out, since its 4f electrons are held in the core. No lower state with moments came from a search in r²SCAN, or from a start with high spins in B3LYP.", "r²SCAN had relaxed the crystal to 19.31 Å³ per atom.", "Band gap (B3LYP): none, so it is a metal."]}, "run_times": {"this_calculation": ["Our DFT code, r²SCAN single point, 6 runs (2 atoms): from 1 s (1,372 k-points, light settings) to 7 s (1,372 k-points, spin-polarised, light settings) on 4 vCPUs, summing to 22 s.", "Our DFT code, r²SCAN relaxation, 3 runs (2 atoms): from 10 s (5,488 k-points, 4 steps) to 40 s (2,916 k-points, spin-polarised, 5 steps) on 4 vCPUs, summing to 74 s.", "Our DFT code, B3LYP single point, 3 runs (2 atoms, 1,024 k-points): from 28 s to 1.8 min (spin-polarised) on 16 vCPUs, summing to 3.3 min.", "Our DFT code, B3LYP relaxation (2 atoms, 1,024 k-points, 5 steps): 1.9 min on 16 vCPUs (AMD EPYC).", "Together these used 89 vCPU-minutes."]}}